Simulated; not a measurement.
{"fragment": "CH3CH2CH3", "formula": "C3H8", "face": "TiSi(210)", "about": "Part of a network of reactions for the thermal atomic layer deposition of TiSi on itself. The slab was cut from the crystal at rev-vdW-DF2's lattice (a = 6.520, b = 3.632, c = 4.994 Å), and is 8.2 Å thick, with its lowest 56% of atoms held and Si outermost. In rev-vdW-DF2 it had the lowest surface energy of 38 endings of 9 low-index faces that aren't polar, each in its smallest cell, at chemical potentials midway between those of the film's equilibria with its two neighbouring solids. In rev-vdW-DF2's tests of this slab with Cl, CO and an adatom, a finer k-mesh than the energies' moved an energy of adsorption by up to 0.005 eV (0.3%), a wider cell (where the site was the same) by 0.006 eV (0.4%), and more held layers by 0.03 eV (1.6%), where the percentages are of those energies' mean size.", "method": "Plane-wave PAW DFT. rev-vdW-DF2 made the structures and vibrations, from starts that learned potentials proposed, and r²SCAN+rVV10, optB88-vdW and RPBE are single points on those structures. optB88-vdW is close kin to rev-vdW-DF2, so their agreement shows little, and RPBE has no dispersion, so it binds large fragments too weakly. A star marks what is adsorbed. Each fragment is alone in its cell on a clean face, where a film that grows is crowded and rough. Energies are electronic, with no zero-point energy unless they say so. The slab is Ti32Si32, with its lowest 36 atoms held, in a cell of 0.97 nm² by 25 Å, with a dipole correction. Its k-mesh is 2×2 shifted for structures and 3×3 shifted for energies, which are extrapolated from a Gaussian smearing of 0.2 eV. Each energy had a search for lower electronic states. rev-vdW-DF2's also tested for a magnet, and the other methods have spin only where it found one. Free molecules and solids were relaxed in rev-vdW-DF2 too, in cells and meshes of their own, and each method has one cutoff for them and the slab. Atoms count as bonded within 1.22 times the sum of their covalent radii plus 0.1 Å, and hollows of different stacking aren't told apart. Wavenumbers are with the slab held still, so by the reduced mass the stretch of a bond to one of its atoms is too low, by up to about half where that atom is much the lighter.", "search": "The learned potential PET-MAD relaxed 112 starts, which were made by docking it at random sites. It then tried 64 changes to the lowest. Another learned potential relaxed 144 more starts. DFT relaxed 5 of the proposed structures.", "known_errors": ["Against 9 binding energies of H, O and small molecules on Ru, Rh and Ir, derived from measurements, the mean absolute error was 0.33 eV (29% of the mean size) in rev-vdW-DF2, 0.49 (43%) in r²SCAN+rVV10, 0.33 (29%) in optB88-vdW and 0.29 (25%) in RPBE. In rev-vdW-DF2, all of them were too strong. RPBE's error is mostly that of NH₃ and two alkanes, which it binds too weakly or not at all. In rev-vdW-DF2, 7 differences between them of over 0.2 eV (0.61 on average) were 25% off, and 100% had the right sign. So rev-vdW-DF2 missed our pass mark (0.2 eV and 25%, with differences under 50% off and 85% right in sign). Trends between faces are barely tested. No measured case had a halogen, a precursor or a large ligand, or was on Mo or a compound.", "A random 75 early fragments were searched again, about three times as hard and from another seed. In rev-vdW-DF2 that found a state over 0.1 eV lower (3% of a mean formation energy) in 6 of them, by at most 0.8 eV. The larger ones among them had had about 50 to 65 starts on PET-MAD, where later ones have 112."], "adsorption_energy_eV": {"reaction": "CH3CH2CH3(g) → CH3CH2CH3*", "rev-vdW-DF2": -0.44, "r²SCAN+rVV10": -0.47, "optB88-vdW": -0.49, "RPBE": 0.16, "range": "0.65 eV, 167% of their mean size (0.05 eV without RPBE)", "signs": "differ, but only by RPBE's"}, "formation_energy_eV": {"reaction": "3 CH4(g) → CH3CH2CH3* + 2 H2(g)", "rev-vdW-DF2": 0.9, "r²SCAN+rVV10": 1.04, "optB88-vdW": 0.85, "RPBE": 1.76, "range": "0.91 eV, 80% of their mean size (0.19 eV without RPBE)", "signs": "agree"}, "desorption": {"about": "Whole, by detailed balance with an ideal gas, assuming that every collision sticks with no barrier, on 15 sites a nm². It may react sooner. The adsorbate's atoms vibrate harmonically on a rigid slab, with imaginary modes and those under 50 cm⁻¹ raised to that, which understates the entropy of what is loosely bound.", "°C": [200, 300, 400], "rev-vdW-DF2_zero_point_change_on_adsorbing_eV": 0.01, "free_energy_of_adsorption_at_10_Pa_eV": {"rev-vdW-DF2": [0.68, 0.9, 1.12], "r²SCAN+rVV10": [0.65, 0.87, 1.09], "optB88-vdW": [0.63, 0.85, 1.07]}, "log10_rate_constant_per_s": {"rev-vdW-DF2": [11.3, 12.0, 12.4], "r²SCAN+rVV10": [11.0, 11.7, 12.2], "optB88-vdW": [10.8, 11.5, 12.0], "range": [0.5, 0.5, 0.4]}, "unbound_at_this_structure_or_too_weakly_bound_for_a_rate_in": ["RPBE"]}, "in_rev-vdW-DF2": {"bonded": "no bond to the slab", "bonds_to_the_slab_Å": "none, and the nearest contact is 2.26 Å", "own_bonds_Å": {"C1–C5": 1.53, "C5–C8": 1.52}, "bader_charge_e": -0.05, "bader_charges_e": {"C1": 0.03, "C5": 0.01, "C8": 0.03}, "work_function_eV": {"clean": 4.59, "with_it": 4.17}, "largest_move_of_a_slab_atom_Å": 0.1, "wavenumbers_cm-1": "24 46 65 97 124 142 194 266 376 804 864 878 896 1033 1142 1197 1216 1251 1349 1370 1431 1434 1443 1451 1480 2718 2818 2934 2937 2998 3002 3003 3006", "poses_and_their_eV_above_it_on_the_structures_mesh": [["no bond to the slab", 0.0], ["no bond to the slab", 0.03]], "structure_Å": "C1 0.00 0.00 3.41; H2 -0.33 -0.90 2.88; H3 -0.89 0.49 3.84; H4 0.65 -0.31 4.24; C5 0.74 0.96 2.48; H6 1.61 0.43 2.03; H7 0.03 1.26 1.67; C8 1.22 2.22 3.18; H9 1.90 1.97 4.01; H10 1.76 2.89 2.49; H11 0.37 2.78 3.59"}, "run_times": ["a search for a fragment's poses with the learned potential PET-MAD (75 atoms): 521 s on 16 vCPUs (AMD EPYC).", "relaxations with a learned potential, and not DFT (75 atoms): 31 s on one shared H100.", "rev-vdW-DF2 relaxation of a slab, 6 runs (64 to 75 atoms): 52 to 383 s each on 16 vCPUs (AMD EPYC, Intel Xeon).", "rev-vdW-DF2 single point on a slab, with a search for lower electronic states, 3 runs (64 to 75 atoms): 60 to 350 s each on 16 vCPUs (AMD EPYC, Intel Xeon).", "r²SCAN+rVV10 single point on a slab, with a search for lower electronic states, 2 runs (64 to 75 atoms): 114 to 346 s each on 16 vCPUs (AMD EPYC, Intel Xeon).", "optB88-vdW single point on a slab, with a search for lower electronic states, 2 runs (64 to 75 atoms): 72 to 73 s each on 16 vCPUs (Intel Xeon).", "RPBE single point on a slab, with a search for lower electronic states, 2 runs (64 to 75 atoms): 32 to 52 s each on 16 vCPUs (AMD EPYC, Intel Xeon).", "rev-vdW-DF2 force constants of an adsorbate by finite differences in the DFT code, 2 runs (75 atoms): 486 to 864 s each on 16 vCPUs (AMD EPYC, Intel Xeon)."]}